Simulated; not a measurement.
{"formula": "ScNi6Si6", "space_group": "P6/mmm", "property": "optical response and colour of a metal", "method": {"name": "r²SCAN", "program": "dft", "known_error": "In our tests on 21 metals, its reflectance near 633 nm missed the measured one by 4 percentage points in the median, but by 19 to 28 in copper, TiN and AuAl₂, and in an earlier test by 38 in VN."}, "notes": ["The spectrum is that of independent particles, without local fields or spin–orbit coupling. The free electrons' damping isn't calculated, but taken as 0.1 eV. The transitions between bands are smeared by 0.1 eV, and their lifetimes, which would smooth peaks and dips, are left out.", "A reflectance is a flat surface's at normal incidence, and the colour is that of its mirror reflection in daylight. They and ε are means over polarisations. The film is free-standing and has that mean ε, and the sunlight is AM1.5G. The sphere is far smaller than the wavelength, and a value for a range is a mean over photon energy. The dip is the lowest clear local minimum from 390 to 750 nm, and its place is only rough.", "The lowest plasmon is taken as the first energy at which ε₁ rises through zero with an ε₂ under 2, or under 5 if that zero is sharp. The strongest peak of energy loss can lie far higher. Over 8 eV ε₁ often grazes zero, so the plasmon can be many eV wide, and another zero could have counted. Its energy hasn't been tested against measurement."], "structure": {"cell": {"a": 4.896, "c": 7.539}, "sites": [["Sc", "1a", 0, 0, 0], ["Ni", "6i", 0.5, 0, 0.2501], ["Si", "2c", "1/3", "2/3", 0], ["Si", "2d", "1/3", "2/3", 0.5], ["Si", "2e", 0, 0, 0.3453]], "relaxed_in": "r²SCAN", "starting_structure": "a guess, made by putting other elements into a structure that a learned potential had relaxed, and scaling its cell"}, "values": {"unscreened_plasma_energy_of_free_electrons_eV": 3.31, "least_unscreened_plasma_energy_over_polarisations_eV": 2.84, "polarisation_of_plasmon_and_onset": "along c", "lowest_plasmon_eV": 20.04, "interband_onset_eV": null, "reflectance_percent": {"450 nm": 44, "550 nm": 48, "633 nm": 52, "650 nm": 51}, "permittivity_at_633_nm": {"ε1": 4.3, "ε2": 22}, "dip_in_reflectance": {"wavelength_nm": 480, "reflectance_percent": 41}, "interband_ε2": {"0.5 eV": 78, "0.75 eV": 50, "1 eV": 19, "1.25 eV": 18, "1.5 eV": 18, "2 eV": 21, "3 eV": 15, "5 eV": 14}, "colour_CIELAB": {"L*": 75, "a*": 3, "b*": 5, "C*": 6}, "sunlight_absorbed_by_an_opaque_piece_percent": 47, "daylight_through_a_10_nm_film_percent": 27, "width_of_hyperbolic_range_eV": 0.0, "absorption_of_a_small_sphere_in_water_um2_per_um3": {"400 to 700 nm": 13, "700 to 1350 nm": 6.1}, "mean_interband_ε2_from_800_to_2500_nm": 32}, "ground_state": {"method": "r²SCAN", "program": "dft", "energy_above_hull_meV_per_atom": 56, "magnetic_order": "none"}, "notes_on_the_results": {"notes": ["The free electrons' plasma energy is 3.31 eV (2.8 across c and 4.1 along c). The plasmon is given for light polarised along c, where the crystal conducts best. That polarisation's ε₁ first rises through zero at 1.66 eV, but with an ε₂ of 13 that is too damped to count as a plasmon. The lowest zero that is sharp, or has little loss, is the plasmon at 20.04 eV.", "Up to 8 eV, the mean ε₂ of the transitions between bands has a local peak of 14 at 5.3 eV. For light polarised along c, the ε₂ of the transitions between bands is already over 1 at 0.3 eV, the lowest energy that is looked at, so no onset is given. A clear window, in which it stays under 1 just above the plasmon, is looked for only where the plasmon lies under 5 eV.", "At 633 nm, depending on the polarisation, it reflects 53% across c and 49% along c, a contrast of 4 points.", "The absorption of a small sphere of it in water has no strong, clear peak between 0.5 and 5 eV, but rises to 34 μm² per μm³ by 5 eV. The sphere's plasmon needs ε₁ near −3.5 and a small ε₂.", "From 1.01 eV to 1.65 eV, ε₁ is negative for one polarisation and positive for another, and that is the widest of several such stretches. But to count as hyperbolic it has to be larger in size than ε₂ in both, and no such range is 0.05 eV wide. Within that stretch it comes nearest at 1.20 eV, where ε is 13 + 18i across c and −20 + 15i along c."]}, "run_times": {"this_property": ["r²SCAN single point with independent-particle optics (13 atoms, 486 k-points, 160 bands, k·p interpolation between the k-points): 2.2 min on 4 vCPUs (AMD EPYC)."]}}